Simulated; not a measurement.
{"formula": "Y5Ir2In4", "space_group": "Pbam", "property": "surface energy and work function", "of": {"face": "(0 1 0)", "termination": "half a plane of Y, with In at 1.25 Å beneath it as cut"}, "method": {"name": "r²SCAN on a slab", "program": "dft", "known_error": "In our r²SCAN tests, work functions were 0.2 eV too low on average and up to 0.7 (37 faces of 16 crystals), and five elements' mean surface energies within 21% of measurement; compounds' are untested."}, "notes": ["The surface stress is rough: in our test on one face of a metal, it went from 0.8 to 1.9 N/m with the mesh and the thickness.", "The cut leaves half of one plane on each side, and a face that ends in a whole plane can have very different values.", "The cut breaks 27.3 Y–In (3.21 to 3.47 Å) and 6.8 Y–Y (3.50 to 3.69 Å) bonds per nm², for the two new faces together.", "The slab is bare and stoichiometric. A learned potential (PET-OMat) chose its cut and starting positions, from which r²SCAN relaxed it. A reconstruction may have been missed, and no other thickness was tried.", "The values leave out spin–orbit coupling."], "values": {"surface_energy_J_per_m2": 1.15, "work_function_eV": 3.37, "tensile_surface_stress_averaged_over_directions_N_per_m": 0.8, "outer_atoms_move_out_from_slab_middle_A": {"Y": -0.21}}, "structure": {"cell": {"a": 8.046, "b": 18.148, "c": 3.638}, "sites": [["Y", "2a", 0, 0, 0], ["Y", "4g", 0.1132, 0.4117, 0], ["Y", "4g", 0.2398, 0.2219, 0], ["Ir", "4h", 0.0129, 0.3041, 0.5], ["In", "4h", 0.0728, 0.8505, 0.5], ["In", "4h", 0.2093, 0.5687, 0.5]], "relaxed_in": "r²SCAN", "starting_structure": "a calculated one from the Materials Cloud three-dimensional crystals database, as copied in the data set Massive Atomic Diversity", "slab": {"atoms": 44, "thickness_A": 18.1, "surface_cell": {"a": 3.64, "b": 16.09, "gamma": 90.0}}}, "ground_state": {"method": "r²SCAN", "program": "dft", "energy_above_hull_meV_per_atom": 0, "magnetic_order": "none"}, "notes_on_the_results": {"notes": ["Another cut of this face gives 1.16 J/m², as the mean of its two sides."]}, "run_times": {"this_property": ["The learned potential PET-OMat, first guess at the structure, which DFT may not use (22 atoms): 11 s on 4 vCPUs (AMD EPYC).", "The learned potential PET-OMat, screening and relaxations of candidate slabs, 3 runs (at most 112 atoms): from 46 s (1 face) to 4.3 min (14 faces) on 16 vCPUs, summing to 6.3 min.", "r²SCAN relaxation in a fixed cell, 6 runs (cell with vacuum): from 57 s (44 atoms, 30 k-points, 5 steps) to 4.8 min (88 atoms, 10 k-points, 6 steps) on 16 vCPUs, summing to 14 min.", "r²SCAN single point, 11 runs: from 44 s (22 atoms, 405 k-points) to 3.4 min (88 atoms, 24 k-points, cell with vacuum) on 16 vCPUs, summing to 16 min.", "Together these used 9.9 vCPU-hours.", "These runs were for 6 cuts of its faces together."]}}